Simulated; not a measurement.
{"reaction": "Pt(CO)3(PEt3) → Pt(CO)2(PEt3) + CO", "what": "Loss of CO from tricarbonyl(triethylphosphine)platinum as a neutral molecule, in the gas", "ligands": {"CO": "carbonyl", "PEt3": "triethylphosphine"}, "about": "Each species is calculated as one uncharged molecule in vacuum, in its lowest form found, whatever its form in a real solid, liquid or vapour. Molecules are chosen to fill series, and some have never been made.", "series": ["Loss of CO from Pt(CO)3Z (Z neutral) as a neutral molecule, in the gas"], "method": {"program": "The DFT code, in Gaussian basis sets, with all electrons and scalar relativity (X2C).", "structures": "Shapes, conformers and spins were searched with the learned potential OrbMol-v2. The lowest few of each spin were then relaxed in PBE0-D3(BJ), which also gave the harmonic vibrations. That used x2c-TZVPPall on C and H, and the energies' basis on other atoms.", "energies": "Single points on those structures, each with a search for lower electronic states, in x2c-TZVPPall (quadruple zeta from K on) with added diffuse functions, and with no counterpoise correction. Open shells are unrestricted, and so is a singlet where that lowers it. Each species has the spin that is lowest in ωB97M-V, which is the main method. ωB97M(2) is a double hybrid.", "CCSD(T)": "On restricted Hartree–Fock orbitals, in x2c-TZVPPall, plus MP2's change on going to x2c-QZVPPall with added diffuse functions. Hf to Hg instead have cc-pwCVTZ-PP and cc-pwCVQZ-PP, with core potentials. The valence is correlated, with any shells just under it, and the rest is frozen. It isn't extrapolated to a complete basis.", "thermal_terms": "An ideal gas at 1 bar, of rigid rotors with PBE0-D3(BJ)'s unscaled harmonic vibrations. The entropy of modes under about 100 cm⁻¹ is damped by Grimme's formula. Only one conformer counts, so entropies and free energies of floppy molecules are rough. All the methods share these terms, and the spin–orbit shift.", "charges_and_bond_orders": "Intrinsic charges and spin populations come from the DFT code's own form of intrinsic atomic orbitals, and bond orders are Wiberg–Mayer indices in similar orbitals.", "spin_orbit_coupling": "Its shift is that of self-consistent two-component PBE0, in a triple-zeta basis with spin–orbit core potentials on heavy atoms. A light degenerate radical has its first-order lowering instead, and a free F, Cl or Br atom has its hydride's shift plus that lowering (an atom's from the DFT code's built-in PBE atom)."}, "check_against_measurements": "This reaction counts as unchecked, as the check had too few cases like it. On 25 measured binding enthalpies of neutral ligands (mostly CO on transition metals, and amines and ethers on group 13), ωB97M-V is off by a mean of 13 kJ/mol (12%), and misses the marks that were set beforehand.", "check_of_the_search": "Of 139 random reactions that were searched again, with 2.5 times the effort and other random starts, 0 of 263 species and 2 of 32 saddles came out over 4 kJ/mol lower. The largest fall in a barrier was 41 kJ/mol (13%). The reaction enthalpies moved by a mean of 0.1 kJ/mol (0.04%). That leaves out 1 whose repeat hadn't ended.", "products_less_reactants": {"enthalpy_at_298_K_kJ_per_mol": {"ωB97M-V": 61.6, "PBE0-D3(BJ)": 81.4, "r²SCAN-D4": 90.2, "ωB97M(2)": 72.8, "CCSD(T)": 58.6}, "agreement": "The 5 values agree on its sign. They span 32 kJ/mol, or 51% of ωB97M-V's.", "its_parts_kJ_per_mol": {"ωB97M-V electronic energy": 66.4, "spin–orbit shift": 0.8, "PBE0-D3(BJ) zero-point energy": -8.0, "heating to 298 K": 2.3}, "PBE0-D3(BJ)_entropy_at_298_K_J_per_mol_K": 168, "ωB97M-V_Gibbs_energy_at_1_bar_kJ_per_mol": {"298 K": 12, "500 K": -23, "700 K": -58}, "D3(BJ)_dispersion's_part_of_PBE0's_value_kJ_per_mol": 13.1}, "the_broken_bond_in_PBE0-D3(BJ)": {"ligand": "CO", "distances_Å": {"Pt–C": 1.924}, "bond_order": 0.76, "relaxed_force_constant_N_per_m": 255, "ligand's_intrinsic_charge_e": -0.3, "ligand's_Bader_charge_e": -0.16, "electronic_energy_to_part_the_unrelaxed_fragments_kJ_per_mol": 186, "their_relaxation_afterwards_kJ_per_mol": {"the rest": -98, "the ligand": -2}}, "ceilings_on_the_rate": {"method": "A rough ceiling, as no path was searched: the equilibrium constant, times the rate at which the two products would rejoin if every collision of hard spheres 5 Å across did so, and at most kT/h. A barrier to rejoining, a change of spin or the need to line up makes the real rate lower, perhaps by powers of ten. It's the forward rate alone, in the high-pressure limit, so a small molecule at a reactor's pressure can be far slower, and a surface far faster. The rates aren't checked against measurements, and an error of 10 kJ/mol changes one 8-fold at 300 °C. The methods share their entropies, whose error can be tenfold too, and isn't in the spread.", "200 °C": {"log10_of_the_rate_per_s": {"ωB97M-V": 11.9, "PBE0-D3(BJ)": 9.7, "r²SCAN-D4": 8.8, "ωB97M(2)": 10.7, "CCSD(T)": 12.3}, "spread_across_methods_in_powers_of_ten": 3.5, "in_ωB97M-V": {"set_by": "the products' parting", "ΔH_kJ_per_mol": 60, "log10_of_the_prefactor_of_exp(−ΔH/RT)_per_s": 18.6}}, "300 °C": {"log10_of_the_rate_per_s": {"ωB97M-V": 13.1, "PBE0-D3(BJ)": 11.3, "r²SCAN-D4": 10.5, "ωB97M(2)": 12.1, "CCSD(T)": 13.1}, "spread_across_methods_in_powers_of_ten": 2.6, "at the cap that kT/h sets": ["ωB97M-V", "CCSD(T)"]}, "400 °C": {"log10_of_the_rate_per_s": {"ωB97M-V": 13.1, "PBE0-D3(BJ)": 12.4, "r²SCAN-D4": 11.7, "ωB97M(2)": 13.0, "CCSD(T)": 13.1}, "spread_across_methods_in_powers_of_ten": 1.5, "at the cap that kT/h sets": ["ωB97M-V", "CCSD(T)"]}}, "species": [{"species": "Pt(CO)3(PEt3)", "name": "tricarbonyl(triethylphosphine)platinum", "formula": "C9H15O3PPt", "spin": "singlet", "starts_relaxed": {"by the learned potential": 36, "by DFT, until clearly higher": 3}, "in_PBE0-D3(BJ)": {"bonds_to_the_centre": [{"ligand": "CO", "count": 3, "distances_Å": {"Pt–C": 1.924}, "bond_order": 0.76, "relaxed_force_constant_N_per_m": 255, "ligand's_intrinsic_charge_e": -0.3}, {"ligand": "PEt3", "count": 1, "distances_Å": {"Pt–P": 2.351}, "bond_order": 0.36, "relaxed_force_constant_N_per_m": 141, "ligand's_intrinsic_charge_e": 0.19}], "angles_degrees": {"C–Pt–C": [114], "C–Pt–P": [104, 105]}, "centre's_charge_e": {"intrinsic": 0.72, "Bader": 0.13}, "dipole_moment_D": 5.26, "highest_filled_level_eV": -6.14, "orbital_gap_eV": 5.71, "zero_point_energy_kJ_per_mol": 589.8, "entropy_at_298_K_J_per_mol_K": 601, "strongest_harmonic_infrared_bands_[cm⁻¹,km/mol]": [[773, 72], [2089, 2219], [2138, 345], [3055, 69], [3133, 92]], "atoms_Å": "Pt 0.000 0.000 0.000; C 1.564 0.764 0.820; O 2.470 1.230 1.334; C 0.002 -1.923 -0.044; O -0.026 -3.064 -0.047; C -0.485 0.818 -1.672; O -0.803 1.315 -2.649; C -3.857 -0.476 -0.095; C -3.402 0.749 0.679; P -1.758 0.555 1.459; C -2.086 -0.651 2.797; C -0.875 -0.938 3.668; C -1.557 2.127 2.374; C -1.348 3.334 1.474; H -3.999 -1.338 0.558; H -3.123 -0.750 -0.854; H -4.808 -0.283 -0.596; H -3.322 1.608 0.008; H -4.122 1.015 1.461; H -2.419 -1.568 2.306; H -2.925 -0.279 3.394; H -1.105 -1.710 4.403; H -0.035 -1.282 3.064; H -0.550 -0.050 4.214; H -0.691 1.992 3.026; H -2.432 2.261 3.019; H -2.220 3.527 0.847; H -1.165 4.229 2.069; H -0.492 3.182 0.815"}}, {"species": "Pt(CO)2(PEt3)", "name": "dicarbonyl(triethylphosphine)platinum", "formula": "C8H15O2PPt", "spin": "singlet", "starts_relaxed": {"by the learned potential": 32, "by DFT, until clearly higher": 3}, "in_PBE0-D3(BJ)": {"bonds_to_the_centre": [{"ligand": "CO", "count": 2, "distances_Å": {"Pt–C": 1.895}, "bond_order": 0.86, "relaxed_force_constant_N_per_m": 298, "ligand's_intrinsic_charge_e": -0.26}, {"ligand": "PEt3", "count": 1, "distances_Å": {"Pt–P": 2.319}, "bond_order": 0.43, "relaxed_force_constant_N_per_m": 153, "ligand's_intrinsic_charge_e": 0.19}], "angles_degrees": {"C–Pt–C": [131], "C–Pt–P": [113, 117]}, "centre's_charge_e": {"intrinsic": 0.33, "Bader": 0.05}, "dipole_moment_D": 5.33, "highest_filled_level_eV": -6.02, "orbital_gap_eV": 4.11, "zero_point_energy_kJ_per_mol": 568.4, "entropy_at_298_K_J_per_mol_K": 571, "strongest_harmonic_infrared_bands_[cm⁻¹,km/mol]": [[770, 72], [2073, 1459], [2119, 539], [3054, 69], [3128, 78]], "atoms_Å": "Pt 0.000 0.000 0.000; C -1.461 1.083 0.531; O -2.346 1.728 0.863; C 1.171 0.138 -1.481; O 1.881 0.212 -2.375; C -1.871 -3.225 0.488; C -1.167 -2.777 1.759; P 0.343 -1.794 1.430; C 1.540 -3.087 0.925; C 2.933 -2.552 0.641; C 0.929 -1.359 3.111; C 0.084 -0.301 3.801; H -1.246 -3.891 -0.108; H -2.792 -3.762 0.724; H -2.129 -2.366 -0.134; H -0.897 -3.632 2.387; H -1.827 -2.136 2.346; H 1.563 -3.857 1.703; H 1.127 -3.550 0.025; H 3.400 -2.144 1.539; H 2.899 -1.759 -0.108; H 3.582 -3.344 0.265; H 0.969 -2.282 3.699; H 1.956 -1.005 3.000; H 0.480 -0.083 4.794; H -0.951 -0.623 3.922; H 0.075 0.626 3.226"}}, {"species": "CO", "name": "carbon monoxide", "formula": "CO", "smiles": "[C-]#[O+]", "spin": "singlet"}], "run_times": ["search over shapes, conformers and spins, with the learned potential OrbMol-v2, 3 runs (2 to 29 atoms): 11 to 397 s each on 4 vCPUs (AMD EPYC, Intel Xeon).", "PBE0-D3(BJ) relaxations and vibrations, in the DFT code, 2 runs (27 to 29 atoms): 849 to 925 s each on 16 vCPUs (AMD EPYC).", "single points in four functionals, with PBE0's charges and bond orders, in the DFT code, 2 runs (27 to 29 atoms): 189 to 213 s each on 16 vCPUs (AMD EPYC).", "PBE0-D3(BJ) relaxations and vibrations, in the DFT code (2 atoms): 6 s on 4 vCPUs (AMD EPYC).", "single points in four functionals, with PBE0's charges and bond orders, in the DFT code (2 atoms): 9 s on 4 vCPUs (AMD EPYC).", "PBE0 single points without and with spin–orbit coupling, in the DFT code (29 atoms): 32 s on 16 vCPUs (AMD EPYC).", "CCSD(T) in a triple-zeta basis, and MP2 in a quadruple-zeta one, in the DFT code, 2 runs (27 to 29 atoms): 66 to 71 s each on one H200.", "PBE0 single points without and with spin–orbit coupling, in the DFT code (27 atoms): 54 s on 8 vCPUs (AMD EPYC).", "PBE0 single points without and with spin–orbit coupling, in the DFT code (2 atoms): 3 s on 4 vCPUs (AMD EPYC).", "CCSD(T) in a triple-zeta basis, and MP2 in a quadruple-zeta one, in the DFT code (2 atoms): 3 s on 4 vCPUs (AMD EPYC).", "PBE0-D3(BJ) single points of the two unrelaxed fragments, in the DFT code (27 atoms): 61 s on 8 vCPUs (AMD EPYC)."]}